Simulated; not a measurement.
{"formula": "CoMnCr4S8", "space_group": "F-43m", "property": "electric field gradients and quadrupole couplings", "method": {"name": "r²SCAN", "program": "dft", "known_error": "In our tests on 74 crystals, none a known magnet or with a U, 83 quadrupole couplings lay typically 10% from the measured ones, but small ones can be far off, and in four salts with nearly degenerate d orbitals Fe's Mössbauer splittings were mostly 1.6 to 3 times too large."}, "notes": ["The gradients are for atoms at rest. Vzz is the tensor's principal value of largest size. A coupling is the size of eQVzz/h, for the isotope's tabulated quadrupole moment Q (Stone, IAEA, INDC(NDS)-0833, 2021). A site's number counts its element's sites in the structure's order.", "The gradients are those of the magnetic state, whose order, uneven filling of the orbitals or slight distortion can give a site a gradient or an asymmetry that the structure's symmetry forbids. Where it makes a site's atoms differ, the largest is given. An NQR line leaves out the hyperfine field of that order, which would split it.", "The remaining notes are on the crystal's structure and ground state.", "r²SCAN's large moments can open a gap in a chalcogenide or pnictide of Fe, Co or Ni that is really a metal, as FeSe is, though a real gap may also be over twice as wide.", "r²SCAN can choose the wrong magnetic order, or give one to a crystal that really has none."], "values": {"sites": {"Co": {"Vzz_1e21_V_per_m2": 0.0}, "Mn": {"Vzz_1e21_V_per_m2": 0.0}, "Cr": {"Vzz_1e21_V_per_m2": -0.79, "asymmetry": 0.0, "isotope": "53Cr", "quadrupole_coupling_size_MHz": 2.86, "highest_NQR_line_MHz": 1.43}, "S1": {"Vzz_1e21_V_per_m2": 0.48, "asymmetry": 0.0, "Vzz_axis": "along ⟨111⟩ (towards a neighbouring Mn)", "isotope": "33S", "quadrupole_coupling_size_MHz": 0.809, "highest_NQR_line_MHz": 0.404}, "S2": {"Vzz_1e21_V_per_m2": 2.18, "asymmetry": 0.0, "Vzz_axis": "along ⟨111⟩ (towards a neighbouring Co)", "isotope": "33S", "quadrupole_coupling_size_MHz": 3.66, "highest_NQR_line_MHz": 1.83}}}, "structure": {"cell": {"a": 10.012}, "sites": [["Co", "4a", 0, 0, 0], ["Mn", "4c", 0.25, 0.25, 0.25], ["Cr", "16e", 0.6258, 0.6258, 0.6258], ["S", "16e", 0.3859, 0.3859, 0.3859], ["S", "16e", 0.8671, 0.8671, 0.8671]], "relaxed_in": "r²SCAN", "starting_structure": "a calculated one from the Materials Project"}, "ground_state": {"method": "r²SCAN", "program": "dft", "energy_above_hull_meV_per_atom": 1, "magnetic_order": "ferrimagnetic"}, "notes_on_the_results": {"notes": ["By Löwdin's projections, S1's p orbital along the axis of Vzz holds 1.61 electrons, and the two across it 1.60 each on average; S2's p orbital along the axis of Vzz holds 1.58 electrons, and the two across it 1.61 each on average. These counts move charge from anions to cations, so they compare only between sites with like neighbours, and to about 0.03 electron. In our tests an imbalance of under 0.2 electron followed the gradient poorly."]}, "run_times": {"this_property": ["r²SCAN single point with electric field gradients (14 atoms, 6×6×6 k-mesh, spin-polarised): 56 s on 4 vCPUs (AMD EPYC).", "r²SCAN single point (14 atoms, 6×6×6 k-mesh, spin-polarised): 98 s on 4 vCPUs (AMD EPYC).", "Together these used 10 vCPU-minutes."]}}